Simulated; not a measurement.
{"formula": "YBiMoO6", "space_group": "P-31c", "property": "effective masses", "method": {"name": "r²SCAN without spin–orbit coupling or phonons, as the bare bands' conductivity masses, averaged over each edge's carriers at 300 K", "program": "The DFT code and BoltzTraP2 26.3.1", "known_error": "In our tests against HSE06 with spin–orbit coupling, r²SCAN's mean masses were 8% off for the electrons of 12 semiconductors and 13% off for the holes of nine, which were mostly too light."}, "notes": ["A carrier's mass is the harmonic mean over directions.", "The distance to the next band is the least at one k-point, among the states within 0.1 eV of the edge.", "Spin–orbit coupling on its heavy atoms can change the masses markedly.", "The remaining notes are on the crystal's structure and ground state.", "The gap in r²SCAN is typically 20 to 30% too narrow, by our tests.", "With spin–orbit coupling a gap in r²SCAN is usually too narrow, so it needn't be nearer the real one than the gap without."], "values": {"electron_mass_mₑ": 0.86, "electron_masses_by_direction_mₑ": {"in the ab plane": 0.92, "along c": 0.76}, "electron_density_of_states_mass_mₑ": 1.9, "effective_density_of_conduction_states_at_300_K_per_cm3": 6.5e+19, "conduction_bottom_at": "M", "distance_to_the_next_conduction_band_eV": 0.49, "hole_mass_mₑ": 0.56, "hole_masses_by_direction_mₑ": {"in the ab plane": 0.5, "along c": 0.72}, "hole_density_of_states_mass_mₑ": 0.55, "effective_density_of_valence_states_at_300_K_per_cm3": 1e+19, "valence_top_at": "Γ", "distance_to_the_next_valence_band_eV": 1.02}, "structure": {"cell": {"a": 5.536, "c": 9.488}, "sites": [["Y", "2c", "1/3", "2/3", 0.25], ["Bi", "2b", 0, 0, 0], ["Mo", "2d", "2/3", "1/3", 0.25], ["O", "12i", 0.0432, 0.38, 0.6369]], "relaxed_in": "r²SCAN", "starting_structure": "a calculated one from the Alexandria database"}, "ground_state": {"method": "r²SCAN", "program": "dft", "energy_above_hull_meV_per_atom": 144, "magnetic_order": "none"}, "run_times": {"this_property": ["r²SCAN single point with band energies (18 atoms, 48 k-points, bands at 40 k-points): 15 s on 4 vCPUs (AMD EPYC).", "r²SCAN single point with band energies, 4 runs (18 atoms, 48 k-points): from 12 s (bands at 184 k-points) to 19 s (bands at 320 k-points) on 16 vCPUs (AMD EPYC), summing to 57 s.", "BoltzTraP2, band interpolation and Boltzmann transport (18 atoms, 3 bands, 364 irreducible k-points): 5 s on 4 vCPUs (AMD EPYC).", "Together these used 17 vCPU-minutes."]}}